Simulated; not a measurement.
{"formula": "BaTm2ZnO5", "space_group": "Pnma", "property": "relaxed structure and ground state", "method": {"name": "LDA", "program": "our DFT code", "in_general": "The crystal is relaxed with density functional theory in our DFT code, a plane-wave PAW code, using LDA, the local density approximation, with spin. DFT starts from a learned potential's guess (PET-MAD or PET-OMat) where that lies near the starting structure, and from the starting structure too where the guess goes far. A few collinear magnetic orders are tried wherever a moment survives, and the relaxation keeps the starting symmetry unless such an order lowers it. All this is at 0 K, for perfectly ordered crystals, without zero-point energy, spin–orbit coupling, a Hubbard U or long-range dispersion forces.", "caveats": ["Holding 4f in the core can leave false steps in formation energy against La and Lu, which keep it in the valence. We haven't measured them in LDA. A frozen 4f shell overstates the lanthanides' contraction. In our r²SCAN tests against measured cells, insulators' volumes were typically 2% too large with Pr or Nd and 1 to 2% too small with Dy to Tm, against 0.5% too large with Y, La or Lu.", "Its PAW files were made for PBE, and in tests two programs' LDA formation energies typically differed by 0.01 eV per atom, and by 0.02 in oxides.", "Our PAW files hold the 4f electrons of Tm in the core, as those of a trivalent ion, so its 4f moments and levels are left out unless a method treats that shell by name."]}, "notes": ["Tm is calculated as trivalent, with its 4f electrons held in the core, so their moment and levels are left out. Its PAW file is pslibrary's, regenerated by Quantum ESPRESSO 7.5's atomic code with an added f projector that was set by agreement with VASP.", "Holding 4f in the core can leave false steps in formation energy against La and Lu, which keep it in the valence. We haven't measured them in LDA. A frozen 4f shell overstates the lanthanides' contraction. In our r²SCAN tests against measured cells, insulators' volumes were typically 2% too large with Pr or Nd and 1 to 2% too small with Dy to Tm, against 0.5% too large with Y, La or Lu."], "structure": {"cell": {"a": 11.975, "b": 5.551, "c": 6.849}, "sites": [["Ba", "4c", 0.1005, 0.25, 0.0779], ["Tm", "4c", 0.2076, 0.25, 0.6219], ["Tm", "4c", 0.4254, 0.25, 0.9021], ["Zn", "4c", 0.3489, 0.25, 0.3095], ["O", "4c", 0.3985, 0.25, 0.5792], ["O", "8d", 0.0651, 0.5004, 0.6652], ["O", "8d", 0.2242, 0.5005, 0.3621]], "relaxed_in": "LDA", "starting_structure": "a measured one from the Crystallography Open Database", "before_relaxation": {"space_group": "Pnma", "cell": {"a": 12.254, "b": 5.678, "c": 7.019}, "sites": [["Ba", "4c", 0.1001, 0.25, 0.0765], ["Tm", "4c", 0.2065, 0.25, 0.6208], ["Tm", "4c", 0.4278, 0.25, 0.8963], ["Zn", "4c", 0.3445, 0.25, 0.3092], ["O", "4c", 0.4029, 0.25, 0.61], ["O", "8d", 0.0769, 0.526, 0.672], ["O", "8d", 0.231, 0.501, 0.367]]}}, "values": {"volume_Å3_per_atom": 12.65, "density_g_per_cm3": 9.05, "formation_energy_eV_per_atom": -3.306, "band_gap_eV": 3.13, "least_direct_gap_eV": 3.13, "magnetic_order_without_4f_moments": "none"}, "measured": ["Measured at an unlisted temperature: a = 12.254 Å, b = 5.678 Å and c = 7.019 Å (Kaduk et al., Journal of Research of the National Institute of Standards and Technology, 1999; COD 1521353). The relaxed volume is 6.8% smaller. In the measured cell, the relaxed fractional coordinates put every atom within 0.23 Å of its measured place."], "notes_on_the_results": {"notes": ["Relaxed BaTm₂ZnO₅: space group Pnma, 36 atoms in the primitive cell, 12.65 Å³ per atom, 9.05 g/cm³", "Neighbours: Ba has 11 O at 2.65 to 3.18 Å and 1 Zn at 3.11 Å. Tm1 and Tm2 have 7 O at 2.22 to 2.30 Å and 1 Zn at 2.73 to 2.94 Å. Zn has 5 O (1 at 1.94, 2 at 1.99 and 2 at 2.07 Å) and 2 Tm at 2.73 and 2.94 Å [ZnO₅ square pyramid]. O1 has 1 Zn at 1.94 Å, 2 Tm at 2.24 and 2.30 Å and 3 Ba (1 at 2.65 and 2 at 2.78 Å). O2 and O3 have 1 Zn at 1.99 to 2.07 Å, 3 Tm at 2.22 to 2.30 Å and 2 Ba at 2.81 to 3.18 Å. The shortest Tm–Tm distance is 3.24 Å, Ba–Tm 3.38 Å and Ba–Ba 3.83 Å.", "DFT ends in this structure both from the starting structure and from a learned potential's guess.", "Formation energy: −3.306 eV per atom, from bcc Ba (space group Im-3m), hcp Tm (space group P6_3/mmc), hcp Zn (space group P6_3/mmc) and O₂ molecules.", "Magnetism: no moments survive from a start with parallel spins. Tm's 4f moment is left out, since its 4f electrons are held in the core.", "Band gap (LDA): 3.13 eV, direct, at Γ."]}, "run_times": {"this_calculation": ["The learned potential PET-OMat, first guess at the structure, which DFT may not use (36 atoms): 8 s on 4 vCPUs (Intel Xeon).", "Our DFT code, LDA single point, 3 runs (36 atoms): from 47 s (24 k-points, spin-polarised) to 58 s (80 k-points) on 4 vCPUs, summing to 2.6 min.", "Our DFT code, LDA relaxation, 2 runs (36 atoms): 35 s (24 k-points, 9 steps) and 73 s (18 k-points, 8 steps) on 16 vCPUs.", "Our DFT code, LDA single point with band energies (36 atoms, 24 k-points, bands at 60 k-points): 35 s on 16 vCPUs (Intel Xeon).", "Our DFT code, LDA single point with band energies (36 atoms, 24 k-points, bands at 4 k-points): 29 s on 4 vCPUs (Intel Xeon).", "Together these used 51 vCPU-minutes."]}}